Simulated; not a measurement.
{"formula": "Sb2S3", "space_group": "C2/m", "property": "point defect", "of": {"defect": "S on Sb's site", "site": ["Sb", "4i", 0.1284, 0, 0.4894]}, "method": {"name": "r²SCAN+rVV10 supercell at one k-point, searched from several starting structures in PBEsol, corrected for its size, and set against HSE06's band edges", "program": "VASP 6.6.1, with our DFT code for the band edges and the permittivity, and pydefect 0.10.1 for the correction"}, "notes": ["Only the nearest neighbours are listed, so longer bonds may be left out.", "The remaining notes are on the crystal's structure and ground state.", "The gap in r²SCAN+rVV10 is typically 20 to 30% too narrow, by our tests."], "caution": "Some of these results are doubtful; see the notes after them.", "values": {"host_band_gap_eV": 1.61, "stable_charges": [1, -1], "transition_levels": [{"charges": "+1/-1", "above_valence_band_eV": 0.61, "below_conduction_band_eV": 1.0}], "formation_energy_with_fermi_level_at_valence_band_top_eV": {"+1": 0.9, "0": 1.72, "-1": 2.12}, "formation_energy_with_fermi_level_in_mid_gap_eV": 1.32, "growth_for_these_energies": {"favours_the_defect": "most", "chemical_potentials_from_elements_at_0_K_eV": {"S": -0.21, "Sb": -0.36}, "in_equilibrium_with": ["solid SbS₂ (structure by analogy)"]}, "opposite_growth": {"chemical_potentials_from_elements_at_0_K_eV": {"S": -0.39, "Sb": -0.09}, "in_equilibrium_with": ["solid SbS (structure by analogy)"], "adds_to_formation_energy_eV": 0.44}, "capture_of_a_carrier": {"charge_before": 0, "captures": "hole", "zero_phonon_line_eV": 0.81, "relaxation_energy_eV": 0.69, "mean_phonon_energy_meV": 9, "huang_rhys_factor": 75.9, "classical_barrier_to_nonradiative_capture_eV": 0.01, "emission_peak_if_radiative_eV": null, "emission_width_at_300_K_eV": null}}, "structure": {"cell": {"a": 13.762, "b": 3.805, "c": 11.176, "beta": 80.95}, "sites": [["Sb", "4i", 0.1284, 0, 0.4894], ["Sb", "4i", 0.2847, 0, 0.8319], ["S", "4i", 0.1342, 0, 1.0729], ["S", "4i", 0.2925, 0, 0.3682], ["S", "4i", 0.4263, 0, 0.6556]], "relaxed_in": "r²SCAN+rVV10", "starting_structure": "a guess, made by putting other elements into a known structure and scaling its cell"}, "ground_state": {"method": "r²SCAN+rVV10", "program": "our DFT code", "energy_above_hull_meV_per_atom": 50, "magnetic_order": "none"}, "notes_on_the_results": {"notes": ["Charges from +1 to −1 were calculated, in a supercell of 50 atoms whose images lie 11.2 Å apart. There, at one mean-value k-point, away from Γ, VASP relaxed ten defect structures with PBEsol, and then, with r²SCAN+rVV10, the best at each charge that the defect held. A relaxation stops, often at its first step in the second functional, once it is predicted to gain under 4 meV more in the first or 8 meV in the second, and that gain is counted. One that runs out of steps may have up to 50 meV left. The size correction (after Kumagai and Oba) uses a static permittivity of 9 to 70 by axis. Of two sites it is on the one that is lowest at a charge of +1, by 0.12 eV in PBEsol. Its other charges were started only there, and on another site its levels may differ.", "Aligned by the mean electrostatic potential, HSE06's valence-band top lies 0.23 eV below r²SCAN+rVV10's, and its conduction-band bottom 0.16 eV above r²SCAN+rVV10's, whose gap is 1.21 eV with the supercell's settings. These values leave out spin–orbit coupling, which narrows the ground state's gap by 0.04 eV. Unless it is said below, a deep level stays put while those edges move, so its depth changes by that edge's shift.", "The level (+1/−1) takes more than one electron at once (negative U), and there the charge 0 lies 0.20 eV higher.", "At a charge of +1, it has 3 S at 2.04 to 2.11 Å, where Sb had 5 S at 2.44 to 2.81 Å (of which 2 S are now 3.29 Å away), and lies 0.7 Å off the site. At a charge of −1, it has 2 S at 2.07 Å, where Sb had 5 S at 2.44 to 2.81 Å (of which 3 S are now 3.18 to 3.28 Å away), and lies 0.7 Å off the site.", "At a charge of 0 the defect can capture a hole from the valence-band top, which frees 0.81 eV. The atoms then move, by 7.0 amu^½ Å in mass-weighted distance, and give 0.69 eV to phonons, so the emission peaks at 0.12 eV. Of that relaxation, 0.10 eV is the correction for the cell's size, mostly for the ions' polarisation beyond it. The motion and its forces are only those within the cell. By the forces that set off that motion, the phonons' mean energy is 9 meV, and so the Huang–Rhys factor is 76. That makes the band 0.19 eV wide at half its height in the cold, and 0.45 eV at 300 K. The two states' parabolas cross 0.01 eV up, which is the classical barrier to capture without light. Any error in HSE06's gap passes into these energies. This capture is at the level (+1/0), 0.81 eV above the valence-band top and 0.80 eV below the conduction-band bottom. That isn't among the levels above, since the state at a charge of 0 misses being stable by 0.20 eV where it comes nearest. In that state, with one unpaired electron and 63% of the atoms' spin on two S, it has 2 S at 2.06 Å, where Sb had 5 S at 2.44 to 2.81 Å (of which 3 S are now 2.86 to 3.41 Å away), and lies 0.8 Å off the site. Stiff modes rule the phonons' mean energy, so the Huang–Rhys factor is a lower bound. By these energies so much of what the capture frees goes to phonons that it would hardly give light, so its peak and width are only for information. In our tests in GaN, this method's emission peaks were 0.15 to 0.9 eV too low.", "The remaining notes are on the crystal's structure and ground state.", "The crystal's relaxation moved far from the starting structure.", "Started from a learned potential's guess instead, DFT relaxes the crystal into another form, with space group C2/m and 26.08 Å³ per atom, which is 12 meV per atom lower.", "The crystal lies 50 meV per atom above another structure of this formula, one from the Materials Project in space group Pnma."], "on_the_method": {"known_error": "This sort of defect wasn't checked systematically, but donors' levels deeper than 0.1 eV were 0.4 eV from measured ones on average, and anion vacancies' 0.6 eV; formation energies were 0.5 eV off for Schottky and Frenkel pairs, nearly all in halides, and a like calculation of neutral oxygen vacancies was 0.8 eV off."}}, "run_times": {"this_property": ["Our DFT code, r²SCAN single point, 2 runs (10 atoms): 7 s (36 k-points) and 14 s (144 k-points) on 4 vCPUs (AMD EPYC).", "Our DFT code, r²SCAN single point with band energies (10 atoms, 36 k-points, bands at 98 k-points): 6 s on 16 vCPUs (AMD EPYC).", "Our DFT code, r²SCAN single point with band energies, 2 runs (10 atoms, 36 k-points): 9 s (bands at 15 k-points) and 12 s (bands at 31 k-points) on 4 vCPUs (AMD EPYC).", "Our DFT code, HSE06 single point with band energies (10 atoms, 60 k-points, bands at 3 k-points): 2.5 min on 16 vCPUs (AMD EPYC).", "Our DFT code, r²SCAN single point with band energies (10 atoms, 96 k-points, bands at 4 k-points): 12 s on 4 vCPUs (Intel Xeon).", "Our DFT code, r²SCAN DFPT Γ-point phonons, permittivity and Born charges with their ground state (10 atoms, 96 k-points, further k-points of its own for the field's response): 47 s on 16 vCPUs (AMD EPYC).", "Our DFT code, r²SCAN DFPT Γ-point phonons with their ground state (10 atoms, 405 k-points): 82 s on 16 vCPUs (AMD EPYC).", "pydefect, finite-size charge corrections, 18 runs: 2 to 5 s each on 4 vCPUs (AMD EPYC), summing to 48 s.", "Its runs, timed or not, include those on the perfect crystal, and any on an element, but not those behind its hull of competing phases."]}}